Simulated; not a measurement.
{"formula": "Ba3Ge2Si", "space_group": "Pnma", "property": "relaxed structure and formation energy", "method": {"name": "r²SCAN", "program": "dft", "known_error": "On alloys and other crystals with few anions or none in our tests, it missed measured formation enthalpies by 0.05 eV per atom and volumes by 1.5% on average. Its competing phases and elements may have used any of our builds. Put on one zero, their energies agreed within 0.13 meV per atom in nine of ten, but about one magnetic run in fifty ended in another state."}, "notes": ["A learned potential took the relaxation's first steps, and DFT finished it. No distortion of lower symmetry was looked for, except any that an order of spins or orbitals brings, so the crystal may be unstable against one.", "The hull is built from a list of measured and predicted phases of these elements, in the same method. Most of those were relaxed by a learned potential and then loosely by DFT, which in a few left the potential's cell as it was.", "The states at the Fermi level are averaged over about 0.1 eV.", "A label such as Ba1 counts that element's sites, in the structure's order.", "The formation energy is relative to bcc Ba, diamond Ge and diamond Si.", "Our list of phases has no other structure of this formula, so none was compared."], "structure": {"cell": {"a": 13.24, "b": 4.534, "c": 13.43}, "sites": [["Ba", "4c", 0.0871, 0.25, 0.116], ["Ba", "4c", 0.1868, 0.25, 0.7969], ["Ba", "4c", 0.392, 0.25, 0.0517], ["Ge", "4c", 0.2857, 0.25, 0.4813], ["Ge", "4c", 0.4468, 0.25, 0.815], ["Si", "4c", 0.1488, 0.25, 0.3565]], "relaxed_in": "r²SCAN", "before_relaxation": {"source": "a calculated one from the Alexandria database", "space_group": "Pnma", "cell": {"a": 13.416, "b": 4.511, "c": 13.589}, "sites": [["Ba", "4c", 0.0884, 0.25, 0.1172], ["Ba", "4c", 0.1864, 0.25, 0.7976], ["Ba", "4c", 0.3939, 0.25, 0.0518], ["Ge", "4c", 0.2841, 0.25, 0.4837], ["Ge", "4c", 0.4484, 0.25, 0.8155], ["Si", "4c", 0.1498, 0.25, 0.356]]}}, "values": {"formation_energy_eV_per_atom": -0.583, "energy_above_hull_meV_per_atom": 73, "cohesive_energy_eV_per_atom": 3.67, "band_gap_eV": 0.0, "states_at_fermi_level_per_eV_per_atom": 0.41, "unenhanced_sommerfeld_coefficient_mJ_per_K2_per_mol_of_atoms": 0.96, "density_g_per_cm3": 4.82, "volume_Å3_per_atom": 33.59, "magnetic_order": "none", "dimensions_of_bonding": 3, "is_polar": false, "nearest_neighbours_Å": {"Ge–Si": 2.47, "Ba–Si": 3.24, "Ba–Ge": 3.26}, "neighbours": {"Ba1": "1 Si at 3.33 Å, 5 Ge (2 at 3.35, 2 at 3.53 and 1 at 4.20 Å) and 1 Ba at 4.13 Å", "Ba2": "2 Si at 3.24 Å, 4 Ge (2 at 3.38, 1 at 3.45 and 1 at 3.51 Å) and 2 Ba at 4.13 Å", "Ba3": "5 Ge (1 at 3.26, 2 at 3.40 and 2 at 3.59 Å), 3 Si (2 at 3.51 and 1 at 3.62 Å) and 5 Ba (2 at 3.90 and 3 at 4.13 Å)", "Ge1": "1 Si at 2.47 Å and 7 Ba (6 at 3.35 to 3.40 and 1 at 4.20 Å) [1 more Ba at 4.44 Å]", "Ge2": "2 Si at 2.66 Å (117° apart) and 7 Ba at 3.26 to 3.59 Å", "Si": "3 Ge (1 at 2.47 and 2 at 2.66 Å) and 6 Ba at 3.24 to 3.62 Å"}, "lowest_mixture_of_other_formulas": [{"formula": "BaGe", "space_group": "Cmcm", "share_of_atoms": 0.667, "formation_energy_eV_per_atom": -0.719, "structure_is_from": "the Materials Project"}, {"formula": "BaSi", "space_group": "Cmcm", "share_of_atoms": 0.333, "formation_energy_eV_per_atom": -0.531, "structure_is_from": "the Materials Project"}], "energy_above_that_mixture_meV_per_atom": 73}, "notes_on_the_results": {"notes": ["No moments survive from a start with parallel spins."]}, "run_times": {"relaxation_and_ground_state": ["The learned potential PET-MAD, first guess at the structure, which DFT may not use (24 atoms): 14 s on 4 vCPUs (AMD EPYC).", "r²SCAN single point, 2 runs (24 atoms): 38 s (40 k-points, light settings) and 40 s (12 k-points, spin-polarised) on 4 vCPUs.", "r²SCAN single point, 2 runs (24 atoms): 19 s (40 k-points, spin-polarised, light settings) and 65 s (108 k-points) on 16 vCPUs (Intel Xeon).", "r²SCAN relaxation (24 atoms, 48 k-points, 7 steps): 37 s on 16 vCPUs (Intel Xeon).", "r²SCAN single point with band energies (24 atoms, 81 k-points, bands at 87 k-points): 68 s on 16 vCPUs (Intel Xeon).", "Together these used 57 vCPU-minutes."]}}